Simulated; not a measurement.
{"property": "binding energies and charge levels of a defect pair", "host": "bulk hexagonal BN", "formula": "BN", "space_group": "P6_3/mmc", "defect": "C on a site of N next to a vacancy of B", "symbol": "C_N–v_B", "method": "The defects' values and the gaps are calculated by DFT, and not measured. The main ones are the hybrid HSE06's, with PBE0's and r²SCAN's beside them where those were obtained. The program is the DFT code (and for some runs version 0.2.0), a plane-wave PAW code, at 420 eV, with one mean-value k-point in each supercell. In every functional the cell is held at the measured lattice, and the host's sites and the distances between them are r²SCAN's. At each charge r²SCAN relaxed many starts in the small cell (sites, bonds made or broken, spins and random moves), and the best of those in the main cell. HSE06 then relaxed the best few at the charges that might be stable, with further starts where a carrier might settle on one atom. PBE0, whose gap is wider, relaxed HSE06's lowest states again. Charged cells have Kumagai and Oba's correction (Phys. Rev. B 89, 195205), by our own code, with the static permittivity. Band edges are the perfect crystal's in the same functional, a hybrid's from a coarse mesh plus r²SCAN's change to a fine one, and they aren't shifted to the measured gap. As a check of the size, r²SCAN's lowest structures were relaxed again in the large cell. There is no spin–orbit coupling, dispersion term or vibrational energy. Each run's spin is collinear and fixed. Open shells with no net spin were tried only on dangling bonds in a covalent crystal, or where some moments had turned over by themselves. Holes on separate anions were mostly tried only with parallel spins, so their net spin is undecided.", "known_error": "Against 60 measured levels of pairs, most of them in Si and none a deep one in an oxide, this method's HSE06 missed by 0.09 eV on average and by at most 0.42, so close levels or spins may be in the wrong order, and 14 of the 60 came out metastable or at or beyond a band's edge. Against 18 measured binding energies HSE06 missed by 0.21 eV on average and by at most 0.74, nearly always binding too strongly. Other functionals' values weren't checked against measurements. Levels in wide-gap oxides and nitrides are probably less sure, since they move with the share of exact exchange. The large cell moved about 95% of r²SCAN's levels and bindings by 0.09 eV or less, though it tends to move a layered host's further. Searching 61 defects again, with three times the random moves, found a lower state in HSE06 for 5 of them, by 0.2 to 0.5 eV, and at 7 of 183 stable charges.", "definitions": "The two parts are nearest neighbours of their kinds of site, and an interstitial lies beside its partner or on an atom beside it. A binding energy is the separate parts' energy less the pair's, so it's positive where they attract. At a fixed charge the parts share it in the cheapest way that their counted states allow, which may leave a hole (h⁺) or an electron (e⁻) to the crystal. At a given Fermi level each has its own stable charge, and electrons come and go at that level. A neutral defect is the lowest of its neutral state and its charged ones with their carriers given to the crystal, at the band's edge or self-trapped. Each charge has the lowest sites, shape and spin that were found for it, so a level may join states on unlike sites. Levels are thermodynamic. Stable charges, structures and unlabelled values are HSE06's. A level at or just beyond an edge is of a localised state, and may lie inside the real gap, above all where HSE06's is too narrow. Another functional's values are for the same charges, from its own valence band, and may lie outside its own gap. They're left out where no such state was obtained in it, or its lowest isn't counted. A state isn't counted if a carrier has over 30% of its weight spread on the far half of the atoms, so shallow, hydrogen-like levels are missing, and such a donor or acceptor shows as charged across the gap. Nor is one in which the host breaks down at an extreme charge, by joining its anions with more holes than the parts bring or by further atoms leaving their sites, though most that have a milder charge's shape do count, as do most pairs with v_O at +2. Such states weren't searched in full. A state's energy is its cell's less the perfect cell's, with its electrons exchanged at the valence band's top and no reservoir for its atoms. Its nearest atoms are in Å from its middle. An atom's moment is the spin in its share of the cell, which can be a neighbour's dangling bond's. A small v is a vacancy.", "notes_with_values_in_HSE06_unless_they_name_another_method": ["Some of these results are doubtful; see the notes after them."], "band_gap_eV": {"HSE06": 5.55, "PBE0": 6.3, "r2SCAN": 4.79}, "binding_energies": {"at_fixed_charge": [{"reaction": "C_N(+1) + v_B(0) + h⁺ → C_N–v_B(+2)", "binding_eV": {"HSE06": 7.5}}, {"reaction": "C_N(+1) + v_B(0) → C_N–v_B(+1)", "binding_eV": {"HSE06": 5.28, "PBE0": 5.31, "r2SCAN": 4.68, "r2SCAN_in_the_large_cell": 4.68}}, {"reaction": "C_N(0) + v_B(-1) → C_N–v_B(-1)", "binding_eV": {"HSE06": 1.47, "PBE0": 1.48, "r2SCAN": 1.21, "r2SCAN_in_the_large_cell": 1.25}}, {"reaction": "C_N(-1) + v_B(-1) → C_N–v_B(-2)", "binding_eV": {"HSE06": 0.38, "PBE0": 0.38, "r2SCAN": 0.15, "r2SCAN_in_the_large_cell": 0.21}}, {"reaction": "C_N(-1) + v_B(-2) → C_N–v_B(-3)", "binding_eV": {"HSE06": -0.87, "PBE0": -0.86, "r2SCAN": -0.97, "r2SCAN_in_the_large_cell": -0.85}}], "by_fermi_level_in_HSE06": [{"fermi_level": "the valence band's top", "reaction": "C_N(+1) + v_B(0) → C_N–v_B(+2) + e⁻", "binding_eV": {"HSE06": 7.5}}, {"fermi_level": "mid-gap", "reaction": "C_N(-1) + v_B(-1) → C_N–v_B(-1) + e⁻", "doubt": "Undecided, since in HSE06 it would move by +1.6 eV with the rearranged states that aren't counted.", "binding_eV": {"HSE06": 1.13}}, {"fermi_level": "the conduction band's bottom", "reaction": "C_N(-1) + v_B(-3) → C_N–v_B(-3) + e⁻", "binding_eV": {"HSE06": -1.74}}], "between_neutral_defects_in_HSE06": {"doubt": "Undecided, since in HSE06 it would move by +1.8 eV with the rearranged states that aren't counted.", "binding_eV": {"HSE06": 2.38}, "with_their_carriers_in_the_crystal": []}}, "stable_charges_in_HSE06": [2, 1, -1, -2, -3], "charge_transition_levels": [{"transition": "(+2/+1)", "above_valence_band_eV": {"HSE06": 2.22, "PBE0": 2.59, "r2SCAN": 1.67, "r2SCAN_in_the_large_cell": 1.52}, "below_conduction_band_in_HSE06_eV": 3.33}, {"transition": "(+1/-1)", "above_valence_band_eV": {"HSE06": 2.74, "PBE0": 3.11, "r2SCAN": 2.17, "r2SCAN_in_the_large_cell": 2.18}, "below_conduction_band_in_HSE06_eV": 2.82}, {"transition": "(-1/-2)", "above_valence_band_eV": {"HSE06": 3.53, "PBE0": 3.91, "r2SCAN": 2.99, "r2SCAN_in_the_large_cell": 3.02}, "below_conduction_band_in_HSE06_eV": 2.02}, {"transition": "(-2/-3)", "above_valence_band_eV": {"HSE06": 5.13, "PBE0": 5.5, "r2SCAN": 4.52, "r2SCAN_in_the_large_cell": 4.44}, "below_conduction_band_in_HSE06_eV": 0.42}], "levels_of_metastable_charges_between": [{"transition": "(+1/0)", "above_valence_band_eV": {"HSE06": 2.97, "r2SCAN": 2.28}, "below_conduction_band_in_HSE06_eV": 2.58}, {"transition": "(0/-1)", "above_valence_band_eV": {"HSE06": 2.5, "r2SCAN": 2.07}, "below_conduction_band_in_HSE06_eV": 3.05}], "parts_alone": {"C_N": {"stable_charges_in_HSE06": [1, 0, -1], "charge_transition_levels": [{"transition": "(+1/0)", "above_valence_band_eV": {"HSE06": 0.07, "PBE0": 0.4, "r2SCAN": -0.17, "r2SCAN_in_the_large_cell": -0.15}, "below_conduction_band_in_HSE06_eV": 5.48}, {"transition": "(0/-1)", "above_valence_band_eV": {"HSE06": 2.43, "PBE0": 2.81, "r2SCAN": 1.93, "r2SCAN_in_the_large_cell": 1.98}, "below_conduction_band_in_HSE06_eV": 3.12}]}, "v_B": {"stable_charges_in_HSE06": [0, -1, -2, -3], "charge_transition_levels": [{"transition": "(0/-1)", "above_valence_band_eV": {"HSE06": 1.6, "PBE0": 1.99, "r2SCAN": 1.06, "r2SCAN_in_the_large_cell": 1.1}, "below_conduction_band_in_HSE06_eV": 3.95}, {"transition": "(-1/-2)", "above_valence_band_eV": {"HSE06": 3.88, "PBE0": 4.26, "r2SCAN": 3.41, "r2SCAN_in_the_large_cell": 3.39}, "below_conduction_band_in_HSE06_eV": 1.67}, {"transition": "(-2/-3)", "above_valence_band_eV": {"HSE06": 4.68, "PBE0": 5.05, "r2SCAN": 4.32, "r2SCAN_in_the_large_cell": 4.21}, "below_conduction_band_in_HSE06_eV": 0.87}]}}, "states": [{"method": "HSE06", "charge": 2, "stable_for_fermi_levels_eV": [0.0, 2.22], "net_spin_μB": 0, "structure": "One B lies between the sites, with 3 N at 1.43 to 1.63 Å. One C lies on a 3-fold site of B, with 2 N at 1.34 to 1.37 Å. A 3-fold site of B is empty, 1.07 Å from the B and 2.53 Å from the C. A 3-fold site of N is empty, 2.06 Å from the B and 1.42 Å from the C. The two empty sites are 1.45 Å apart. Those two atoms are 3.00 Å apart.", "energy_eV": {"HSE06": 296.16}, "of_which_Kumagai_Oba_correction_eV": 1.15, "nearest_atoms": ["B 0.30 -1.18 0.74", "C -0.89 1.41 -0.18", "N -0.96 2.75 -0.25", "N -2.05 0.69 -0.18", "N -0.94 -1.58 0.14", "N 1.55 -1.60 0.16", "B 1.52 1.42 -0.20", "N 0.29 -0.85 2.34"]}, {"method": "HSE06", "charge": 1, "stable_for_fermi_levels_eV": [2.22, 2.74], "net_spin_μB": 1, "structure": "One B lies between the sites, with 3 N at 1.43 to 1.64 Å. One C lies on a 3-fold site of B, with 2 N at 1.40 to 1.48 Å. A 3-fold site of B is empty, 1.09 Å from the B and 2.43 Å from the C. A 3-fold site of N is empty, 2.07 Å from the B and 1.25 Å from the C. The two empty sites are 1.45 Å apart. Those two atoms are 2.93 Å apart. Its largest moments, in μB, are 0.56 on C.", "energy_eV": {"HSE06": 298.378}, "of_which_Kumagai_Oba_correction_eV": 0.297, "nearest_atoms": ["B 0.26 -1.18 0.76", "C -0.73 1.40 -0.23", "B 1.25 1.40 -0.22", "N -0.95 2.78 -0.23", "N -0.98 -1.58 0.17", "N 1.50 -1.60 0.19", "N -2.02 0.66 -0.20", "N 0.24 -0.85 2.37"], "next_state_found": {"method": "HSE06", "higher_by_eV": {"HSE06": 3.13}, "net_spin_μB": 3, "structure": "One C lies 0.52 Å from a 3-fold site of N, with 2 B at 1.58 to 1.72 Å and 1 N at 1.60 Å. A 3-fold site of B is empty, 1.05 Å from the C. Its largest moments, in μB, are 1.11 on N and 0.67 on C."}}, {"method": "HSE06", "charge": 0, "stable_for_fermi_levels_eV": null, "net_spin_μB": 2, "structure": "One C lies 0.50 Å from a 3-fold site of N, with 2 B at 1.57 to 1.71 Å and 1 N at 1.61 Å. A 3-fold site of B is empty, 1.08 Å from the C. Its largest moments, in μB, are 0.79 on N and 0.65 on C.", "energy_eV": {"HSE06": 301.347}, "of_which_Kumagai_Oba_correction_eV": 0}, {"method": "HSE06", "charge": -1, "stable_for_fermi_levels_eV": [2.74, 3.53], "net_spin_μB": 1, "structure": "One N lies between the sites, with 3 B at 1.42 to 1.64 Å. One C lies 0.50 Å from a 3-fold site of N, with 2 B at 1.56 to 1.69 Å and 1 N at 1.59 Å. A 3-fold site of B is empty, 2.02 Å from the N and 1.09 Å from the C. A 3-fold site of N is empty, 1.06 Å from the N and 2.35 Å from the C. The two empty sites are 1.45 Å apart. Those two atoms are 2.82 Å apart. Its largest moments, in μB, are 0.61 on C.", "energy_eV": {"HSE06": 303.851}, "of_which_Kumagai_Oba_correction_eV": 0.406, "nearest_atoms": ["N 0.89 -0.74 0.76", "C -0.91 1.19 -0.24", "N -1.74 -0.18 -0.25", "B 1.95 0.02 0.18", "B 0.76 -2.03 0.18", "B -2.01 2.29 -0.28", "B 0.66 -0.60 2.37", "B 0.54 2.04 -0.16"], "next_state_found": {"method": "HSE06", "higher_by_eV": {"HSE06": 0.12}, "net_spin_μB": 1, "structure": "One N lies between the sites, with 3 B at 1.42 to 1.63 Å. One C lies 0.52 Å from a 3-fold site of N, with 2 B at 1.55 to 1.71 Å and 1 N at 1.61 Å. A 3-fold site of B is empty, 2.01 Å from the N and 1.05 Å from the C. A 3-fold site of N is empty, 1.07 Å from the N and 2.32 Å from the C. The two empty sites are 1.45 Å apart. Those two atoms are 2.78 Å apart. Its largest moments, in μB, are 0.62 on C."}}, {"method": "HSE06", "charge": -2, "stable_for_fermi_levels_eV": [3.53, 5.13], "net_spin_μB": 0, "structure": "One N lies between the sites, with 3 B at 1.42 to 1.62 Å. One C lies 0.37 Å from a 3-fold site of N, with 2 B at 1.49 to 1.55 Å and 1 N at 1.78 Å. A 3-fold site of B is empty, 2.04 Å from the N and 1.18 Å from the C. A 3-fold site of N is empty, 1.08 Å from the N and 2.39 Å from the C. The two empty sites are 1.45 Å apart. Those two atoms are 2.89 Å apart.", "energy_eV": {"HSE06": 307.377}, "of_which_Kumagai_Oba_correction_eV": 1.419, "nearest_atoms": ["N 0.89 -0.76 0.78", "C -0.87 1.27 -0.27", "N -1.77 -0.26 -0.25", "B 0.74 -2.05 0.18", "B 1.94 0.02 0.20", "B -1.97 2.26 -0.30", "B 0.49 2.00 -0.16", "B 0.64 -0.63 2.37"], "next_state_found": {"method": "HSE06", "higher_by_eV": {"HSE06": 0.14}, "net_spin_μB": 0, "structure": "One N lies between the sites, with 3 B at 1.42 to 1.62 Å. One C lies 0.36 Å from a 3-fold site of N, with 2 B at 1.48 to 1.55 Å and 1 N at 1.84 Å. A 3-fold site of B is empty, 2.04 Å from the N and 1.16 Å from the C. A 3-fold site of N is empty, 1.08 Å from the N and 2.36 Å from the C. The two empty sites are 1.45 Å apart. Those two atoms are 2.85 Å apart."}}, {"method": "HSE06", "charge": -3, "stable_for_fermi_levels_eV": [5.13, 5.55], "net_spin_μB": 1, "structure": "One C lies 0.90 Å from a 3-fold site of N, with 3 B at 1.52 to 1.69 Å. A 3-fold site of B is empty, 1.83 Å from the C. Of the host's other atoms, these have drawn together: B–N from 3.33 to 1.61 Å. Its largest moments, in μB, are 0.70 on C.", "energy_eV": {"HSE06": 312.507}, "of_which_Kumagai_Oba_correction_eV": 3.094, "nearest_atoms": ["C 0.00 0.80 -0.44", "N -1.29 -1.52 0.40", "B 1.25 1.34 0.24", "B -1.29 1.37 0.13", "B 0.01 0.65 -2.12", "N 1.47 -1.64 1.37", "B 1.27 -1.52 2.97"], "next_state_found": {"method": "HSE06", "higher_by_eV": {"HSE06": 0.13}, "net_spin_μB": 1, "structure": "One C lies 0.81 Å from a 3-fold site of N, with 3 B at 1.53 to 1.70 Å. A 3-fold site of B is empty, 1.74 Å from the C. Of the host's other atoms, these have drawn together: N–B from 3.33 to 1.65 Å and B–N from 3.33 to 1.65 Å. Its largest moments, in μB, are 0.76 on C."}}, {"method": "HSE06", "charge": -4, "stable_for_fermi_levels_eV": null, "net_spin_μB": 0, "structure": "One C lies 0.93 Å from a 3-fold site of N, with 3 B at 1.49 to 1.62 Å. A 3-fold site of B is empty, 1.89 Å from the C. Of the host's other atoms, these have drawn together: N–B from 3.33 to 1.63 Å and B–N from 3.33 to 1.63 Å.", "energy_eV": {"HSE06": 319.135}, "of_which_Kumagai_Oba_correction_eV": 5.43}], "search": {"charges_tried": [-6, -5, -4, -3, -2, -1, 0, 1, 2, 3, 4], "r2SCAN_relaxations_in_the_small_cell": 597, "r2SCAN_relaxations_in_the_main_cell": 61, "HSE06_relaxations": 34}, "host_crystal": {"lattice": "measured (Wyckoff, Crystal Structures, volume 1, 1963), with the atoms relaxed in r²SCAN", "primitive_cell_Å": ["2.5040 0.0000 0.0000", "-1.2520 2.1685 0.0000", "0.0000 0.0000 6.6610"], "atoms_Å": ["B 0.0000 1.4457 1.6652", "B 1.2520 0.7228 4.9958", "N 0.0000 1.4457 4.9958", "N 1.2520 0.7228 1.6652"], "static_permittivity_in_r2SCAN_xx_yy_zz": [6.2, 6.2, 3.1], "supercells": {"small": {"atoms": 96, "nearest_image_Å": 10}, "main": {"atoms": 168, "nearest_image_Å": 12.8, "matrix": [[-2, 3, -1], [-2, 3, 1], [5, 3, -1]], "k_point": [0.23, 0.27, 0.25]}, "large": {"atoms": 344, "nearest_image_Å": 15.9}}}, "notes_on_the_results": {"notes_with_values_in_HSE06_unless_they_name_another_method": ["C_N–v_B(+2) is metastable: in r²SCAN the same atoms are 0.18 eV lower as another defect, which isn't counted and wasn't itself searched. There: One C lies on a 3-fold site of B, with 2 N at 1.35 Å. A 3-fold site of N is empty, 1.46 Å from the C.", "C_N–v_B(+1) is metastable: in r²SCAN the same atoms are 1.25 eV lower as another defect, which isn't counted and wasn't itself searched. There: One C lies on a 3-fold site of B, with 2 N at 1.33 Å. A 3-fold site of N is empty, 1.62 Å from the C. Its largest moments, in μB, are 0.56 on C, 0.15 on B and 0.13 on B.", "C_N–v_B(0) is metastable: in r²SCAN the same atoms are 1.63 eV lower as another defect, which isn't counted and wasn't itself searched. There: One C lies 0.50 Å from a 3-fold site of B, with 2 N at 1.38 Å. A 3-fold site of N is empty, 1.63 Å from the C. Of the host's other atoms, these have drawn together: B–B from 2.50 to 2.00 Å.", "C_N–v_B(0) is metastable: in HSE06 the same atoms are 1.85 eV lower as another defect, which isn't counted and wasn't itself searched. There: One C lies 0.48 Å from a 3-fold site of B, with 2 N at 1.37 Å. A 3-fold site of N is empty, 1.63 Å from the C. Of the host's other atoms, these have drawn together: B–B from 2.50 to 1.99 Å.", "C_N–v_B(-3) has a charge correction of 3.1 eV, so its energy is less sure.", "In HSE06, for Fermi levels from 1.67 to 3.94 eV, the atoms of C_N–v_B are lowest at the charge 0, by up to 1.61 eV, with an atom on or near another's site. That is taken as another defect and isn't counted, so the charges that are given as stable there are only metastable. There: One C lies 0.48 Å from a 3-fold site of B, with 2 N at 1.37 Å. A 3-fold site of N is empty, 1.63 Å from the C. Of the host's other atoms, these have drawn together: B–B from 2.50 to 1.99 Å.", "v_B(-3) has a charge correction of 3.1 eV, so its energy is less sure.", "In r²SCAN, at some Fermi levels, the atoms of v_B are lower as another defect of charge +1, which isn't counted. There: One N lies 0.32 Å from a 3-fold site of B, with 2 N at 1.31 Å. A 3-fold site of N is empty, 1.64 Å from the N. Of the host's other atoms, these have drawn together: B–B from 2.50 to 2.00 Å."]}, "run_times": ["search of many r²SCAN relaxations, four at a time, in the small cell, 16 runs (95 to 96 atoms): 417 to 1,992 s each on 16 vCPUs (AMD EPYC).", "r²SCAN relaxation, in the main cell, 64 runs: 31 to 258 s each on 8 vCPUs (AMD EPYC, Intel Xeon).", "HSE06 band edges, in the primitive cell (4 atoms): 6 s on 32 vCPUs (AMD EPYC).", "r²SCAN band edges, in the primitive cell, 2 runs (4 atoms): 7 s each on 32 vCPUs (AMD EPYC).", "HSE06 relaxation, in the main cell, 35 runs: 5 to 15 s each on one H100.", "HSE06 relaxation, in the main cell, which ended unfinished, 2 runs: 18 to 20 s each on one H100.", "r²SCAN relaxation, in the large cell, 7 runs: 4 to 8 s each on one H100.", "PBE0 relaxation, in the main cell, 7 runs: 4 to 6 s each on one H100.", "PBE0 band edges, in the primitive cell (4 atoms): 7 s on 32 vCPUs (AMD EPYC)."]}